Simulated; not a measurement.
{"formula": "ZnGa2Te4", "space_group": "P-42m", "property": "electric field gradients and quadrupole couplings", "method": {"name": "r²SCAN+rVV10", "program": "dft", "known_error": "In our tests on 74 crystals, 83 quadrupole couplings of various elements lay typically 10% from the measured ones, and within 25% four times in five, though small ones can be far off."}, "notes": ["The gradients are for atoms at rest. Vzz is the tensor's principal value of largest size. A coupling is the size of eQVzz/h, for the isotope's tabulated quadrupole moment Q (Stone, IAEA, INDC(NDS)-0833, 2021).", "Spin–orbit coupling is left out, which can move the gradients at and beside Te. In our tests it moved some heavy elements' by next to nothing, and Bi's in Bi₂Se₃ by over half.", "The remaining notes are on the crystal's structure and ground state.", "Without spin–orbit coupling, a narrow gap in r²SCAN+rVV10 of a compound of Sb, Te, Hg or Tl can be too wide as well as too narrow.", "With spin–orbit coupling a gap in r²SCAN+rVV10 is usually too narrow, so it needn't be nearer the real one than the gap without."], "caution": "The crystal's structure or ground state is in some doubt; see the notes after the results.", "structure": {"cell": {"a": 5.906, "c": 6.006}, "sites": [["Zn", "1a", 0, 0, 0], ["Ga", "2f", 0.5, 0, 0.5], ["Te", "4n", 0.2679, 0.2679, 0.2324]], "relaxed_in": "r²SCAN+rVV10", "starting_structure": "a calculated one from the Alexandria database"}, "values": {"sites": {"Zn": {"Vzz_1e21_V_per_m2": -0.176, "asymmetry": 0.0, "isotope": "67Zn", "quadrupole_coupling_size_MHz": 0.52, "highest_NQR_line_MHz": 0.156}, "Ga": {"Vzz_1e21_V_per_m2": 0.32, "asymmetry": 0.08, "Vzz_axis": "at right angles to c", "isotope": "69Ga", "quadrupole_coupling_size_MHz": 1.32, "highest_NQR_line_MHz": 0.663}, "Te": {"Vzz_1e21_V_per_m2": -31.0, "asymmetry": 0.52}}}, "ground_state": {"method": "r²SCAN+rVV10", "program": "dft", "energy_above_hull_meV_per_atom": 7, "magnetic_order": "none"}, "notes_on_the_results": {"notes": ["Among the atoms of Ga, Vzz lies along 2 different directions.", "By Löwdin's projections, Ga's p orbital along the axis of Vzz holds 0.64 electrons, and the two across it 0.63 each on average. These counts move charge from anions to cations, so they compare only between sites with like neighbours, and to about 0.03 electron. In our tests an imbalance of under 0.2 electron followed the gradient poorly.", "The remaining notes are on the crystal's structure and ground state.", "The crystal lies 7 meV per atom above another structure of this formula, one from the Materials Project in space group I-4."]}, "run_times": {"this_property": ["r²SCAN+rVV10 single point with electric field gradients (7 atoms, 192 k-points): 14 s on 4 vCPUs (AMD EPYC).", "r²SCAN+rVV10 single point (7 atoms, 192 k-points): 20 s on 4 vCPUs (AMD EPYC).", "Together these used 2.3 vCPU-minutes."]}}